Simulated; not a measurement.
{"formula": "MgCo6AsP3", "space_group": "Amm2", "property": "electric field gradients and quadrupole couplings", "method": {"name": "r²SCAN", "program": "dft", "known_error": "In our tests on 74 crystals, none a known magnet or with a U, 83 quadrupole couplings lay typically 10% from the measured ones, but small ones can be far off, and in four salts with nearly degenerate d orbitals Fe's Mössbauer splittings were mostly 1.6 to 3 times too large."}, "notes": ["The gradients are for atoms at rest. Vzz is the tensor's principal value of largest size. A coupling is the size of eQVzz/h, for the isotope's tabulated quadrupole moment Q (Stone, IAEA, INDC(NDS)-0833, 2021). A site's number counts its element's sites in the structure's order.", "The gradients are those of the magnetic state, whose order, uneven filling of the orbitals or slight distortion can give a site a gradient or an asymmetry that the structure's symmetry forbids. Where it makes a site's atoms differ, the largest is given. An NQR line leaves out the hyperfine field of that order, which would split it.", "The remaining notes are on the crystal's structure and ground state.", "r²SCAN puts the magnetic metals Cr, Fe and Co too low in energy beside many of their compounds, so one that has been made can seem unstable, most of all where that element is among its competing phases.", "r²SCAN can give a metal moments that are too large, or that the real one lacks, and can choose the wrong order."], "caution": "Some of these results are doubtful; see the notes after them.", "values": {"sites": {"Mg": {"Vzz_1e21_V_per_m2": 0.45, "asymmetry": 0.56, "isotope": "25Mg", "quadrupole_coupling_size_MHz": 2.18, "highest_NQR_line_MHz": 0.619}, "Co1": {"Vzz_1e21_V_per_m2": 2.52, "asymmetry": 0.41, "isotope": "59Co", "quadrupole_coupling_size_MHz": 25.6, "highest_NQR_line_MHz": 5.39}, "Co2": {"Vzz_1e21_V_per_m2": -2.03, "asymmetry": 0.6, "isotope": "59Co", "quadrupole_coupling_size_MHz": 20.6, "highest_NQR_line_MHz": 4.24}, "Co3": {"Vzz_1e21_V_per_m2": 2.08, "asymmetry": 0.51, "isotope": "59Co", "quadrupole_coupling_size_MHz": 21.2, "highest_NQR_line_MHz": 4.42}, "Co4": {"Vzz_1e21_V_per_m2": -1.77, "asymmetry": 0.32, "isotope": "59Co", "quadrupole_coupling_size_MHz": 18.0, "highest_NQR_line_MHz": 3.81}, "As": {"Vzz_1e21_V_per_m2": -8.28, "asymmetry": 0.57, "Vzz_axis": "along b", "isotope": "75As", "quadrupole_coupling_size_MHz": 62.3, "highest_NQR_line_MHz": 32.8}, "P1": {"Vzz_1e21_V_per_m2": -1.12, "asymmetry": 0.72}, "P2": {"Vzz_1e21_V_per_m2": -3.12, "asymmetry": 0.81}}}, "structure": {"cell": {"a": 3.382, "b": 6.624, "c": 11.328}, "sites": [["Mg", "2a", 0, 0, 0], ["Co", "2a", 0, 0, 0.4733], ["Co", "2b", 0.5, 0, 0.8106], ["Co", "4d", 0, 0.2067, 0.2816], ["Co", "4e", 0.5, 0.1917, 0.6071], ["As", "2b", 0.5, 0, 0.1919], ["P", "2a", 0, 0, 0.6758], ["P", "4e", 0.5, 0.2222, 0.4166]], "relaxed_in": "r²SCAN", "starting_structure": "a calculated one from the Open Quantum Materials Database"}, "ground_state": {"method": "r²SCAN", "program": "dft", "energy_above_hull_meV_per_atom": 49, "magnetic_order": "ferromagnetic", "kind_of_order_is_decided_in_this_method": false}, "notes_on_the_results": {"notes": ["By Löwdin's projections, As's p orbital along the axis of Vzz holds 1.32 electrons, and the two across it 1.28 each on average. These counts move charge from anions to cations, so they compare only between sites with like neighbours, and to about 0.03 electron. In our tests an imbalance of under 0.2 electron followed the gradient poorly.", "At Mg, Co1, Co2, Co3, Co4, P1 and P2, a coarser mesh of k-points may change the gradient by up to a quarter, or by 0.04 × 10²¹ V/m² where it is small.", "Where the asymmetry is near 1, Vzz's sign and axis say little.", "The remaining notes are on the crystal's structure and ground state.", "The magnetic order is undecided, since the lowest states are too close to rank with confidence."]}, "run_times": {"this_property": ["r²SCAN single point with electric field gradients, 2 runs (11 atoms, spin-polarised): 2.0 min (768 k-points) and 2.9 min (1,440 k-points) on 16 vCPUs (AMD EPYC).", "r²SCAN single point (11 atoms, 768 k-points, spin-polarised): 2.5 min on 16 vCPUs (AMD EPYC).", "Together these used 2.0 vCPU-hours."]}}